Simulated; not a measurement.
{"formula": "La2GaSi", "space_group": "Amm2", "property": "optical response and colour of a metal", "method": {"name": "r²SCAN", "program": "dft", "known_error": "In our tests on 21 metals, its reflectance near 633 nm missed the measured one by 4 percentage points in the median, but by 19 to 28 in copper, TiN and AuAl₂, and in an earlier test by 38 in VN."}, "notes": ["The spectrum is that of independent particles, without local fields or spin–orbit coupling. The free electrons' damping isn't calculated, but taken as 0.1 eV. The transitions between bands are smeared by 0.1 eV, and their lifetimes, which would smooth peaks and dips, are left out.", "A reflectance is a flat surface's at normal incidence, and the colour is that of its mirror reflection in daylight. They and ε are means over polarisations. The film is free-standing and has that mean ε, and the sunlight is AM1.5G. The sphere is far smaller than the wavelength, and a value for a range is a mean over photon energy. The dip is the lowest clear local minimum from 390 to 750 nm, and its place is only rough.", "These are the figures of the magnetic order that is given, and can change much with that order. The plasma energy and colour can be far off if the moments are false. r²SCAN misplaces the f levels of La, so the transitions from or to them are unreliable.", "The lowest plasmon is taken as the first energy at which ε₁ rises through zero with an ε₂ under 2, or under 5 if that zero is sharp. The strongest peak of energy loss can lie far higher. Over 8 eV ε₁ often grazes zero, so the plasmon can be many eV wide, and another zero could have counted. Its energy hasn't been tested against measurement.", "The remaining notes are on the crystal's structure and ground state.", "r²SCAN can give a metal moments that are too large, or that the real one lacks, and can choose the wrong order."], "caution": "The crystal's structure or ground state is in some doubt; see the notes after the results.", "structure": {"cell": {"a": 4.14, "b": 4.57, "c": 11.452}, "sites": [["La", "2a", 0, 0, 0], ["La", "2b", 0.5, 0, 0.2835], ["Ga", "2a", 0, 0, 0.7074], ["Si", "2b", 0.5, 0, 0.5739]], "relaxed_in": "r²SCAN", "starting_structure": "a guess, made by putting other elements into a structure that a learned potential had relaxed, and scaling its cell"}, "values": {"unscreened_plasma_energy_of_free_electrons_eV": 2.67, "least_unscreened_plasma_energy_over_polarisations_eV": 1.79, "polarisation_of_plasmon_and_onset": "along a", "lowest_plasmon_eV": 12.57, "interband_onset_eV": null, "reflectance_percent": {"450 nm": 50, "550 nm": 47, "633 nm": 47, "650 nm": 47}, "permittivity_at_633_nm": {"ε1": 6.9, "ε2": 17}, "dip_in_reflectance": {"wavelength_nm": 610, "reflectance_percent": 46}, "interband_ε2": {"0.5 eV": 14, "0.75 eV": 13, "1 eV": 19, "1.25 eV": 23, "1.5 eV": 19, "2 eV": 17, "3 eV": 15, "5 eV": 8.1}, "colour_CIELAB": {"L*": 74, "a*": 0, "b*": -3, "C*": 3}, "sunlight_absorbed_by_an_opaque_piece_percent": 51, "daylight_through_a_10_nm_film_percent": 25, "width_of_hyperbolic_range_eV": 0.0, "absorption_of_a_small_sphere_in_water_um2_per_um3": {"400 to 700 nm": 13, "700 to 1350 nm": 4.8}, "mean_interband_ε2_from_800_to_2500_nm": 18}, "ground_state": {"method": "r²SCAN", "program": "dft", "energy_above_hull_meV_per_atom": 0, "magnetic_order": "ferromagnetic", "kind_of_order_is_decided_in_this_method": false}, "notes_on_the_results": {"notes": ["The free electrons' plasma energy is 2.67 eV (3.6 along a, 1.8 along b and 2.2 along c). The plasmon is given for light polarised along a, where the crystal conducts best. That polarisation's ε₁ first rises through zero at 0.73 eV, but with an ε₂ of 16 that is too damped to count as a plasmon. The lowest zero that is sharp, or has little loss, is the plasmon at 12.57 eV.", "Up to 8 eV, the mean ε₂ of the transitions between bands has a local peak of 24 at 1.2 eV. For light polarised along a, the ε₂ of the transitions between bands is already over 1 at 0.3 eV, the lowest energy that is looked at, so no onset is given. A clear window, in which it stays under 1 just above the plasmon, is looked for only where the plasmon lies under 5 eV.", "At 633 nm, depending on the polarisation, it reflects 49% along a, 46% along b and 46% along c, a contrast of 3 points.", "The absorption of a small sphere of it in water has no strong, clear peak between 0.5 and 5 eV, but rises to 62 μm² per μm³ by 5 eV. The sphere's plasmon needs ε₁ near −3.5 and a small ε₂.", "From 2.62 eV to 3.98 eV, ε₁ is negative for one polarisation and positive for another, and that is the widest of several such stretches. But to count as hyperbolic it has to be larger in size than ε₂ in both, and no such range is 0.05 eV wide. Within that stretch it comes nearest at 3.68 eV, where ε is −3.3 + 8.1i along a, 1.3 + 10i along b and −0.92 + 9.0i along c.", "The remaining notes are on the crystal's structure and ground state.", "The magnetic order is undecided, since a rougher run with opposed spins, which are slight within the atomic spheres, ended near or below parallel spins and wasn't followed up."]}, "run_times": {"this_property": ["r²SCAN single point with independent-particle optics (4 atoms, 1,944 k-points, 972-point k-mesh for the optics, 76 bands, k·p interpolation between the k-points, spin-polarised): 1.8 min on 16 vCPUs (Intel Xeon)."]}}